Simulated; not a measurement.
{"formula": "CuGaBrCl3", "space_group": "P1", "property": "Bader charges", "method": {"name": "r²SCAN+rVV10, with Bader's analysis of the density", "program": "our DFT code", "known_error": "In our tests on over 100 crystals, our DFT code's and VASP's mean charges of an element differed by 0.01 e in the median, and by about 0.3 e at most, in perchlorates, where our DFT code's match a calculation with all the electrons."}, "notes": ["A Bader charge is not an oxidation state: in a salt it's usually smaller, and in an alloy it also counts how the atoms share the space.", "Our own script averages the atoms' charges, and gives any maximum of the density on a bond between two like atoms of a non-metal or metalloid to those atoms.", "The remaining notes are on the crystal's structure and ground state.", "r²SCAN binds monovalent Cu in halides too weakly against divalent Cu and the metal, by 0.3 to 0.5 eV for each Cu atom in our tests against measurement. So it makes the real CuCl, CuBr and CuI unstable, and halides with less Cu too stable.", "r²SCAN+rVV10 puts Cu's and Ag's filled d levels too high, so such a compound's gap is typically 1 to 2 eV too narrow, and can close."], "values": {"mean_charges_e": {"Cu": 0.63, "Ga": 1.57, "Br": -0.47, "Cl": -0.58}, "mean_basin_volumes_Å3": {"Cu": 14.9, "Ga": 11.4, "Br": 33.7, "Cl": 29.3}}, "structure": {"cell": {"a": 5.367, "b": 5.351, "c": 6.341, "alpha": 65.41, "beta": 66.13, "gamma": 90.4}, "sites": [["Cu", "1a", 0, 0, 0], ["Ga", "1a", 0.7646, 0.2513, 0.4912], ["Br", "1a", 0.3955, 0.8615, 0.7453], ["Cl", "1a", 0.1255, 0.1408, 0.2469], ["Cl", "1a", 0.6435, 0.6071, 0.2458], ["Cl", "1a", 0.8793, 0.3727, 0.7369]], "relaxed_in": "r²SCAN+rVV10", "starting_structure": "a calculated one from the Open Quantum Materials Database"}, "ground_state": {"method": "r²SCAN+rVV10", "program": "our DFT code", "energy_above_hull_meV_per_atom": 2, "magnetic_order": "none"}, "run_times": {"this_property": ["Our DFT code, r²SCAN+rVV10 single point with Bader charges (6 atoms, 294 k-points): 21 s on 16 vCPUs (Intel Xeon)."]}}